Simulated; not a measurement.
{"formula": "Ta4MoS8", "space_group": "P6_3/mmc", "property": "band gap", "method": {"name": "HSE06, without phonons or spin–orbit coupling", "program": "dft", "known_error": "In our tests HSE06 left no gap in two magnets that are measured to have one of about 1 eV or more."}, "notes": ["The calculation keeps the crystal's symmetry, so it could miss a gap that needs orbitals or charges to order, or atoms to pair.", "Spin–orbit coupling, which is left out, can open a gap in a partly filled 4d or 5d shell.", "The remaining notes are on the crystal's structure and ground state.", "A non-collinear magnetic order, of which none was calculated, may be lower.", "r²SCAN can give a metal moments that are too large, or that the real one lacks, and can choose the wrong order."], "structure": {"cell": {"a": 6.651, "c": 12.376}, "sites": [["Ta", "2b", 0, 0, 0.25], ["Ta", "6h", 0.4936, 0.9872, 0.25], ["Mo", "2a", 0, 0, 0], ["S", "4f", "1/3", "2/3", 0.1205], ["S", "12k", 0.1677, 0.3354, 0.6243]], "relaxed_in": "r²SCAN", "starting_structure": "a guess, made by putting other elements into another crystal's structure, and relaxing or resizing it with learned potentials"}, "values": {"band_gap_eV": 0.0}, "ground_state": {"method": "r²SCAN", "program": "dft", "energy_above_hull_meV_per_atom": 0, "band_gap_eV": 0.0, "band_gap_with_spin_orbit_eV": 0.0, "magnetic_order": "antiferromagnetic"}, "notes_on_the_results": {"notes": ["The remaining notes are on the crystal's structure and ground state.", "Spin–orbit coupling takes the ground state's density of states at the Fermi level from 0.13 to 0.10 per eV per atom."]}, "run_times": {"this_property": ["HSE06 single point with band energies, 2 runs (52 atoms, 8 k-points, bands at 7 k-points, spin-polarised): 3.4 to 5.0 min each on 32 vCPUs (Intel Xeon).", "PBEsol+U single point, 5 runs (52 atoms, 4 k-points, spin-polarised): 35 to 57 s each on 4 vCPUs (Intel Xeon), summing to 3.6 min.", "PBEsol+U search for the lowest filling of the orbitals (52 atoms, 4 k-points, spin-polarised, light settings): 5.5 min on 16 vCPUs (AMD EPYC).", "Together these used 6.2 vCPU-hours."]}}